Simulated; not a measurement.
{"formula": "Rb2NaAl6F21", "space_group": "C2", "property": "point defect", "of": {"defect": "Na on Rb's site"}, "method": {"name": "r²SCAN supercell at one k-point, searched from several starting structures in PBEsol, corrected for its size, and set against HSE06's band edges", "program": "VASP 6.6.1, with our DFT code for the band edges and the permittivity, and pydefect 0.10.1 for the correction"}, "notes": ["An electron that might trap itself beside it wasn't sought. Only the nearest neighbours are listed, so longer bonds may be left out.", "The remaining notes are on the crystal's structure and ground state.", "The gap of a halide in r²SCAN is typically 25 to 35% too narrow, by our tests."], "caution": "Some of these results are doubtful; see the notes after them.", "structure": {"cell": {"a": 12.044, "b": 6.975, "c": 10.149, "beta": 113.2}, "sites": [["Rb", "4c", 0.1368, 0, 0.9067], ["Na", "2a", 0, 0.4787, 0], ["Al", "4c", 0.0635, 0.4651, 0.6909], ["Al", "4c", 0.1867, 0.2154, 0.31], ["Al", "4c", 0.1867, 0.716, 0.307], ["F", "2b", 0, 0.5127, 0.5], ["F", "4c", 0.0347, 0.6489, 0.2861], ["F", "4c", 0.0526, 0.2839, 0.3397], ["F", "4c", 0.1075, 0.2239, 0.1252], ["F", "4c", 0.1231, 0.4222, 0.8757], ["F", "4c", 0.1402, 0.717, 0.12], ["F", "4c", 0.1454, 0.9647, 0.3118], ["F", "4c", 0.1603, 0.2833, 0.6641], ["F", "4c", 0.1754, 0.6495, 0.712], ["F", "4c", 0.2308, 0.4656, 0.3133], ["F", "4c", 0.2305, 0.7045, 0.4989]], "relaxed_in": "r²SCAN", "starting_structure": "a measured one from the Crystallography Open Database"}, "values": {"stable_charges": null, "transition_levels": null, "formation_energy_with_fermi_level_at_valence_band_top_eV": null, "formation_energy_with_fermi_level_in_mid_gap_eV": null}, "ground_state": {"method": "r²SCAN", "program": "our DFT code", "energy_above_hull_meV_per_atom": 1, "magnetic_order": "none"}, "notes_on_the_results": {"notes": ["By its imaginary polar vibration the perfect crystal would distort at 0 K, and these numbers are for the undistorted form.", "Charges from +2 to −2 were calculated, in a supercell of 90 atoms whose images lie 10.1 Å apart. There, at one mean-value k-point, away from Γ, VASP relaxed 15 defect structures with PBEsol, and then, with r²SCAN, the best at each charge that the defect held. A relaxation stops, often at its first step in the second functional, once it is predicted to gain under 4 meV more in the first or 8 meV in the second, and that gain is counted. One that runs out of steps may have up to 50 meV left. The size correction (after Kumagai and Oba) uses a static permittivity taken as 4.8 to 11.6 by axis. In our DFT code's perturbation theory with r²SCAN a polar vibration is imaginary, at 26i cm⁻¹, so the crystal has no static permittivity of its own, and that vibration is taken as real and very soft.", "The band edges are HSE06's, by our DFT code, 9.6 eV apart. Aligned by the mean electrostatic potential, HSE06's valence-band top lies 1.14 eV below r²SCAN's, and its conduction-band bottom 0.19 eV above r²SCAN's, whose gap is 8.24 eV with the supercell's settings. Unless it is said below, a deep level stays put while those edges move, so its depth changes by that edge's shift.", "The defect's levels aren't settled, since at a charge of +2 a run didn't finish or didn't settle.", "The study goes on without counting those runs of the defect, so none of the numbers below is settled. That leaves no calculated state at a charge of +2, though one there may be stable. It may lie far lower, so any formation energy below may be far too high, and any charge beyond those that were calculated is a guess. As the Fermi level rises through the gap, the defect's charge goes from +1 to 0. (+1/0) lies 2.11 eV above the valence-band top and 7.46 eV below the conduction-band bottom: its hole traps itself on a single F (one with 1 Al, 1 Na and 1 Rb neighbours). That comes from the closed shell's own orbital, counted from the band edge, which avoids the self-interaction that spreads such a carrier. This level moves with that edge, so HSE06's shift is no part of its depth. This study doesn't try the perfect crystal, which may trap a hole as deeply by itself.", "At a charge of 0, it has 5 F at 2.34 to 3.26 Å, where Rb had 12 F at 2.85 to 3.30 Å (of which 7 F are now 3.24 to 4.36 Å away), and lies 1.0 Å off the site. At a charge of +1 the defect has the trapped hole. 96% of its orbital is on one F. The F's bond to Al, of 1.75 Å, lengthens by 0.46 Å, its bond to Na, of 2.33 Å, lengthens by 0.24 Å, and its bond to Rb, of 3.17 Å, lengthens by 0.48 Å. The F moves 0.42 Å relative to those neighbours.", "Formation energy, not settled: 0.42 eV with the Fermi level in mid-gap (−1.69 eV at the valence-band top and 0.42 eV at the conduction-band bottom), under the conditions of growth that favour the defect most, with chemical potentials, counted from the elements at 0 K, of −5.11 eV for Na and −5.48 eV for Rb, in equilibrium with solid AlF₃ from the Materials Project, solid Rb₂NaAl₃F₁₂ from the Materials Project and solid Na₅Al₃F₁₄ from the Materials Project. Under the conditions that favour it least, it costs 0.39 eV more. Where the energy is below zero, the defect would form until it had moved the Fermi level. These energies put the crystal 1 meV per atom above its competing phases of other formulas, which is within the functional's error, so it is taken as level with them, which narrows the chemical potentials' range or fixes them.", "At a charge of +1 the defect can capture an electron from the conduction-band bottom, which frees 7.46 eV. Its luminescence isn't settled, since its levels aren't, so these numbers are only for information. The atoms then move, by 5.7 amu^½ Å in mass-weighted distance, and give 2.46 eV to phonons, so the emission peaks at 5.00 eV. Of that relaxation, 0.71 eV is the correction for the cell's size, mostly for the ions' polarisation beyond it. The motion and its forces are only those within the cell. By the forces that set off that motion, the phonons' mean energy is 46 meV, and so the Huang–Rhys factor is 54. That makes the band 0.79 eV wide at half its height in the cold, and 0.94 eV at 300 K. The two states' parabolas cross 2.5 eV up, which is the classical barrier to capture without light. Any error in HSE06's gap passes into these energies.", "At a charge of +2 at least one starting structure didn't settle, or rearranged the whole cell, and is left out."], "on_the_method": {"known_error": "This sort of defect wasn't checked systematically, but donors' levels deeper than 0.1 eV were 0.4 eV from measured ones on average, and anion vacancies' 0.6 eV; formation energies were 0.5 eV off for Schottky and Frenkel pairs, nearly all in halides, and a like calculation of neutral oxygen vacancies was 0.8 eV off."}}, "run_times": {"this_property": ["Our DFT code, r²SCAN single point (30 atoms, 24 k-points): 17 s on 4 vCPUs (Intel Xeon).", "Our DFT code, HSE06 single point with band energies (30 atoms, 15 k-points, bands at 1 k-point): 96 s on 16 vCPUs (AMD EPYC).", "Our DFT code, r²SCAN single point with band energies (30 atoms, 63 k-points, bands at 4 k-points): 12 s on 16 vCPUs (AMD EPYC).", "Our DFT code, r²SCAN DFPT Γ-point phonons, permittivity and Born charges with their ground state (30 atoms, 24 k-points, further k-points of its own for the field's response): 72 s on 16 vCPUs (AMD EPYC).", "pydefect, finite-size charge corrections, 19 runs: 2 to 3 s each on 4 vCPUs, summing to 44 s.", "Its runs, timed or not, include those on the perfect crystal, and any on an element, but not those behind its hull of competing phases."]}}